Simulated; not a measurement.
{"formula": "Na2TlSbS4", "space_group": "P-42_1c", "property": "Mössbauer parameters", "of": {"nucleus": "121Sb"}, "method": {"name": "r²SCAN+rVV10", "program": "dft", "known_error": "In our tests its isomer shifts missed 16 measured ones by 0.5 mm/s on average, and its quadrupole couplings missed 83 measured ones of various elements, three of them Sb's, by 10% in the median."}, "notes": ["The parameters are for atoms at rest. Velocities are for the γ ray of 37.13 keV. The coupling is eQVzz, for the ground level's tabulated quadrupole moment Q of −543 mb (Stone, IAEA, INDC(NDS)-0833, 2021).", "The isomer shift is against InSb, from the density at the nucleus by a straight line that is fitted to the measured shifts of 16 sites. In our tests that line put InSb itself at +0.47 mm/s, and not at zero. How well it ranks similar crystals hasn't been tested.", "Spin–orbit coupling is left out, which can move the gradients at and beside Tl and Sb. In our tests it moved some heavy elements' by next to nothing, and Bi's in Bi₂Se₃ by over half.", "The remaining notes are on the crystal's structure and ground state.", "The gap in r²SCAN+rVV10 is typically 20 to 30% too narrow, by our tests."], "structure": {"cell": {"a": 7.041, "c": 7.886}, "sites": [["Na", "4d", 0, 0.5, 0.104], ["Tl", "2a", 0, 0, 0], ["Sb", "2b", 0, 0, 0.5], ["S", "8e", 0.1682, 0.226, 0.3411]], "relaxed_in": "r²SCAN+rVV10", "starting_structure": "a calculated one, made by putting other elements into a structure from the Materials Project or the Crystallography Open Database and relaxing it with the learned potential PET-OMat"}, "values": {"sites": {"Sb": {"isomer_shift_mm_per_s": 2.67, "quadrupole_coupling_mm_per_s": -0.48, "Vzz_1e21_V_per_m2": 1.1, "asymmetry": 0, "Vzz_axis": "along c"}}}, "ground_state": {"method": "r²SCAN+rVV10", "program": "dft", "energy_above_hull_meV_per_atom": 0, "magnetic_order": "none"}, "notes_on_the_results": {"notes": ["By Löwdin's projections, Sb's valence shell holds 1.33 s and 2.50 p electrons, of which the p orbital along the axis of Vzz holds 0.83 electrons, and the two across it 0.83 each on average. These counts move charge from anions to cations, so they compare only between sites with like neighbours, and to about 0.03 electron. In our tests an imbalance of under 0.2 electron followed the gradient poorly. In a few test crystals an s electron was worth about −19 mm/s of shift, and a p electron +1."]}, "run_times": {"this_property": ["r²SCAN+rVV10 single point with electric field gradients (16 atoms, 96 k-points): 34 s on 4 vCPUs (Intel Xeon).", "r²SCAN+rVV10 single point (16 atoms, 96 k-points): 48 s on 4 vCPUs (Intel Xeon).", "Together these used 5.5 vCPU-minutes."]}}